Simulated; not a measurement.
{"material": "C2/m NbSb₂(20-1) on C2/m TaSb₂(20-1)", "family": "joints between two conductors", "design": {"substrate": "TaSb2", "film": "NbSb2", "fit": 1}, "method": "One abrupt interface between two stoichiometric slabs in vacuum, at 0 K, with the film strained to the substrate. Indices are on the axes of each space group's standard setting. Each crystal was relaxed beforehand in r²SCAN+rVV10 in VASP. The learned potential PET-MAD ranked its faces and endings, and with D3 chose the arrangement, and but for magnetic metals and some other magnets set the film's thinning and inner displacements and each slab's far face, which DFT holds as they are. r²SCAN+rVV10 in our DFT code (PAW, 480 eV, dipole correction) relaxed up to 6 Å on each side of the interface, and the same atoms of each slab alone, for up to three pairs of endings. The values are those of the pair with the highest work of separation less the cost of its two cuts, which is the potential's less what the bare slabs gain in DFT.", "check_against_measurements": {"summary": "The works were compared with published values for 30 pairs. The 6 pairs of solid elements, whose values rest on estimated surface energies, were 0.27 J/m² off (root mean square), but the 24 of a metal on a carbide, nitride or boride, mostly measured as liquid drops and then raised by 28% (the median by which the solid metals' calculated surface energies exceed their liquids' measured surface tensions), were 1.3 J/m² too high on average, and their differences hardly beat predicting none (1.15 against 1.26 J/m²). The work functions of 41 faces, nearly all of elements, were 0.31 eV off, and 0.11 eV too low on average. Works between other compounds, and the distance, are unchecked. About a fifth of the library was added after this comparison: most of its magnets, ordered alloys and semimetals, every crystal of over 24 atoms, and those with Pr, Nd or a noble gas.", "properties": {"work of separation": {"bar": "missed, with an error in a change of 1.18 J/m², against a bar of 0.45 and 1.44 for predicting no change", "least_change_taken_as_resolved": "1.45 J/m²"}, "contact potential": {"bar": "missed, with an error in a change of 0.41 eV, against a bar of 0.30 and 0.82 for predicting no change", "least_change_taken_as_resolved": "0.45 eV"}}}, "warnings": ["Nothing tests how far the two crystals would react in time, or whether this interface could be grown. Other faces, endings or oxygen contents can give very different values."], "caution": "Some of these results are doubtful; see the notes after them.", "substrate": {"formula": "TaSb2", "space_group": "C2/m", "lattice_lengths_A": [10.245, 3.672, 8.328], "face": "(20-1)", "cells_in_the_ending": 1, "outer_planes_before_relaxing": "Sb, Sb at 0.3 Å, Ta at 1.0 Å, Ta at 2.1 Å", "on_the_relaxed_bare_face": "each element's outermost atom lies at a depth of 0.0 Å for Sb and 1.1 Å for Ta", "bare_work_function_eV": 4.87}, "film": {"formula": "NbSb2", "space_group": "C2/m", "lattice_lengths_A": [10.262, 3.658, 8.371], "face": "(20-1)", "cells_in_the_ending": 1, "outer_planes_before_relaxing": "Sb, Sb at 0.3 Å, Nb at 1.0 Å, Nb at 2.1 Å", "on_the_relaxed_bare_face": "each element's outermost atom lies at a depth of 0.0 Å for Sb and 1.0 Å for Nb", "note": "The lattice lengths are the unstrained crystal's, and the bare levels the strained film's.", "bare_work_function_eV": 4.83}, "fit": "2 cells of NbSb₂(20-1) on 2 of TaSb₂(20-1), with [010] along [010], in 53.1 Å² and 72 atoms; the film is strained by +0.4% and −1.0% in the plane and +0.4% along its normal", "values": {"work_of_separation_J_per_m2": 2.03, "shortest_distance_across_A": 2.79, "contact_potential_eV": -0.04}, "standard_errors": {}, "definitions": {"work_of_separation_J_per_m2": "The energy to part the interface into two relaxed slabs, with the film still strained.", "shortest_distance_across_A": "The shortest distance between an atom of the substrate and one of the film.", "contact_potential_eV": "The film's work function less the substrate's, on the bare faces that join."}, "search": ["the learned potential PET-MAD, with D3's dispersion, relaxed 32 placings, and has a work of separation of 2.13 J/m² for this one", "TaSb₂ ends, before relaxing and in one cell of its face, in Sb, Sb at 0.3 Å, Ta at 1.0 Å, Ta at 2.1 Å", "NbSb₂ ends, before relaxing and in one cell of its face, in Sb, Sb at 0.3 Å, Nb at 1.0 Å, Nb at 2.1 Å"], "other_endings": [], "bonding": "shortest distance across 2.79 Å (Sb–Sb, the film's atom first); contacts within 1.17 times their covalent radii and 0.7 Å of both atoms' shortest: Sb–Sb 3.8 per nm² at 2.79 Å, Nb–Sb 3.8 per nm² at 2.98 Å, Sb–Ta 3.8 per nm² at 2.98 Å", "structure": {"cell_A": [[-7.344, 0.0, 0.0], [-1.836, -7.234, 0.0], [0.0, 0.0, 43.2]], "symbols": "Sb Sb Ta Ta Sb Sb Sb Sb Ta Ta Sb Sb Sb Sb Ta Ta Sb Sb Sb Sb Ta Ta Sb Sb Sb Sb Ta Ta Sb Sb Sb Sb Ta Ta Sb Sb Sb Sb Nb Nb Sb Sb Sb Sb Nb Nb Sb Sb Sb Sb Nb Nb Sb Sb Sb Sb Nb Nb Sb Sb Sb Sb Nb Nb Sb Sb Sb Sb Nb Nb Sb Sb", "substrate_atoms": 36, "positions_from_the_learned_potential_A": [[-5.51, -0.73, 7.4], [-5.51, -4.78, 7.65], [-3.68, -2.67, 8.51], [-5.51, -7.08, 9.58], [-3.68, -5.0, 10.12], [-5.51, -1.88, 10.55], [-3.67, -0.03, 12.49], [-3.67, -4.15, 12.81], [-5.51, -2.08, 13.45], [-3.67, -6.43, 14.6], [-5.51, -4.35, 15.23], [-3.67, -1.25, 15.56], [-3.67, -6.61, 17.53], [-5.5, -3.51, 17.86], [-3.67, -1.43, 18.49], [-5.5, -5.78, 19.63], [-3.67, -3.7, 20.28], [-5.5, -0.6, 20.6], [-1.84, -0.73, 7.4], [-1.84, -4.78, 7.65], [-7.35, -2.67, 8.51], [-1.84, -7.08, 9.58], [-7.35, -5.0, 10.12], [-1.84, -1.88, 10.55], [-7.34, -0.03, 12.49], [-7.34, -4.15, 12.81], [-1.84, -2.08, 13.45], [-7.34, -6.43, 14.6], [-1.84, -4.35, 15.23], [-7.34, -1.25, 15.56], [-7.34, -6.61, 17.53], [-1.83, -3.51, 17.86], [-7.34, -1.43, 18.49], [-1.83, -5.78, 19.63], [-7.34, -3.71, 20.28], [-1.83, -0.6, 20.6], [-5.49, -5.79, 35.8], [-5.49, -1.69, 35.55], [-3.65, -3.8, 34.74], [-7.33, -6.66, 33.62], [-3.65, -1.5, 33.08], [-5.49, -4.61, 32.69], [-3.66, -6.5, 30.71], [-3.66, -2.37, 30.39], [-5.5, -4.44, 29.76], [-3.66, -0.1, 28.59], [-5.5, -2.17, 27.96], [-3.66, -5.28, 27.64], [-5.5, -7.17, 25.64], [-5.5, -3.04, 25.33], [-3.66, -5.11, 24.69], [-5.5, -0.79, 23.53], [-3.66, -2.85, 22.91], [-5.5, -5.96, 22.58], [-1.82, -5.79, 35.8], [-1.82, -1.69, 35.55], [-7.32, -3.8, 34.74], [-3.66, -6.66, 33.62], [-7.33, -1.5, 33.08], [-1.82, -4.61, 32.69], [-7.33, -6.5, 30.71], [-7.33, -2.37, 30.39], [-1.82, -4.44, 29.76], [-7.33, -0.1, 28.59], [-1.82, -2.17, 27.96], [-7.33, -5.28, 27.64], [-1.82, -7.17, 25.64], [-1.83, -3.05, 25.33], [-7.33, -5.11, 24.69], [-1.83, -0.79, 23.53], [-7.33, -2.85, 22.91], [-1.83, -5.96, 22.58]], "relaxed_positions_A": [[-5.51, -0.73, 7.4], [-5.51, -4.78, 7.65], [-3.68, -2.67, 8.51], [-5.51, -7.08, 9.58], [-3.68, -5.0, 10.12], [-5.51, -1.88, 10.55], [-3.67, -0.03, 12.49], [-3.67, -4.15, 12.81], [-5.51, -2.08, 13.45], [-3.67, -6.43, 14.6], [-5.51, -4.35, 15.23], [-3.67, -1.25, 15.56], [-3.67, -6.61, 17.57], [-5.51, -3.5, 17.89], [-3.67, -1.42, 18.53], [-5.51, -5.78, 19.67], [-3.66, -3.7, 20.31], [-5.51, -0.59, 20.62], [-1.84, -0.73, 7.4], [-1.84, -4.78, 7.65], [-7.35, -2.67, 8.51], [-1.84, -7.08, 9.58], [-7.35, -5.0, 10.12], [-1.84, -1.88, 10.55], [-7.34, -0.03, 12.49], [-7.34, -4.15, 12.81], [-1.84, -2.08, 13.45], [-7.34, -6.43, 14.6], [-1.84, -4.35, 15.23], [-7.34, -1.25, 15.56], [-7.34, -6.61, 17.57], [-1.84, -3.5, 17.89], [-7.34, -1.42, 18.53], [-1.83, -5.78, 19.67], [-7.34, -3.7, 20.31], [-1.84, -0.59, 20.62], [-5.51, -5.82, 35.9], [-5.51, -1.72, 35.64], [-3.67, -3.82, 34.83], [-7.34, -6.69, 33.72], [-3.67, -1.53, 33.17], [-5.51, -4.63, 32.79], [-3.67, -6.52, 30.81], [-3.67, -2.39, 30.49], [-5.51, -4.46, 29.85], [-3.67, -0.13, 28.69], [-5.51, -2.2, 28.06], [-3.67, -5.3, 27.74], [-5.51, -7.17, 25.71], [-5.5, -3.05, 25.39], [-3.67, -5.12, 24.75], [-5.51, -0.78, 23.6], [-3.68, -2.85, 22.98], [-5.5, -5.96, 22.65], [-1.83, -5.82, 35.9], [-1.83, -1.72, 35.64], [-7.34, -3.82, 34.83], [-3.67, -6.69, 33.72], [-7.34, -1.53, 33.17], [-1.83, -4.63, 32.79], [-7.35, -6.52, 30.81], [-7.35, -2.39, 30.49], [-1.84, -4.46, 29.85], [-7.35, -0.13, 28.69], [-1.84, -2.2, 28.06], [-7.35, -5.3, 27.74], [-1.84, -7.17, 25.71], [-1.83, -3.05, 25.39], [-7.34, -5.12, 24.75], [-1.84, -0.78, 23.6], [-7.35, -2.85, 22.98], [-1.83, -5.96, 22.65]], "largest_force_eV_per_A": 0.017}, "notes_on_the_results": {"warnings": ["TaSb₂ has few states at its Fermi level, which its faces, strain or doping can therefore move, and it's calculated without spin–orbit coupling.", "NbSb₂ has few states at its Fermi level, which its faces, strain or doping can therefore move, and it's calculated without spin–orbit coupling."]}, "run_times": ["structure search with the learned potential PET-MAD and D3 (72 atoms): 63 s on 16 vCPUs (Intel Xeon).", "r²SCAN+rVV10 relaxation of a slab in our DFT code, 3 runs (36 to 72 atoms): 42 to 138 s each on 16 vCPUs (AMD EPYC).", "r²SCAN+rVV10 single point of a slab in our DFT code, 3 runs (36 to 72 atoms): 55 to 272 s each on 16 vCPUs (AMD EPYC)."]}